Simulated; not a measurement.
{"formula": "DyScSb", "space_group": "P4/nmm", "property": "optical response and colour of a metal", "method": {"name": "r²SCAN+rVV10", "program": "our DFT code", "known_error": "In our tests on 21 metals, its reflectance near 633 nm missed the measured one by 4 percentage points in the median, but by 19 to 28 in copper, TiN and AuAl₂, and in an earlier test by 38 in VN."}, "notes": ["The spectrum is that of independent particles, without local fields or spin–orbit coupling. The free electrons' damping isn't calculated, but taken as 0.1 eV. The transitions between bands are smeared by 0.1 eV, and their lifetimes, which would smooth peaks and dips, are left out.", "A reflectance is a flat surface's at normal incidence, and the colour is that of its mirror reflection in daylight. They and ε are means over polarisations. The film is free-standing and has that mean ε, and the sunlight is AM1.5G. The sphere is far smaller than the wavelength, and a value for a range is a mean over photon energy. The dip is the lowest clear local minimum from 390 to 750 nm, and its place is only rough.", "These are the figures of the magnetic order that is given, and can change much with that order. The plasma energy and colour can be far off if the moments are false. The 4f electrons of Dy are held in the core, so every transition from or to them is missing.", "The lowest plasmon is taken as the first energy at which ε₁ rises through zero with an ε₂ under 2, or under 5 if that zero is sharp. The strongest peak of energy loss can lie far higher. Over 8 eV ε₁ often grazes zero, so the plasmon can be many eV wide, and another zero could have counted. Its energy hasn't been tested against measurement.", "The remaining notes are on the crystal's structure and ground state.", "Dy is calculated as trivalent, with its 4f electrons held in the core, so their moment and levels are left out. Its PAW file is pslibrary's, regenerated with an added f projector that was set by agreement with VASP.", "The ground state's values with spin–orbit coupling are our DFT code's without it, plus the changes that VASP finds in r²SCAN, since our DFT code can't add it with our PAW files that hold 4f electrons in the core."], "caution": "The crystal's structure or ground state is in some doubt; see the notes after the results.", "values": {"unscreened_plasma_energy_of_free_electrons_eV": 2.97, "least_unscreened_plasma_energy_over_polarisations_eV": 1.69, "polarisation_of_plasmon_and_onset": "across c", "lowest_plasmon_eV": 14.92, "interband_onset_eV": null, "reflectance_percent": {"450 nm": 38, "550 nm": 37, "633 nm": 40, "650 nm": 40}, "permittivity_at_633_nm": {"ε1": 4.7, "ε2": 11}, "dip_in_reflectance": {"wavelength_nm": 500, "reflectance_percent": 35}, "interband_ε2": {"0.5 eV": 22, "0.75 eV": 19, "1 eV": 21, "1.25 eV": 16, "1.5 eV": 13, "2 eV": 11, "3 eV": 12, "5 eV": 8.1}, "colour_CIELAB": {"L*": 67, "a*": 4, "b*": 0, "C*": 4}, "sunlight_absorbed_by_an_opaque_piece_percent": 56, "daylight_through_a_10_nm_film_percent": 39, "width_of_hyperbolic_range_eV": 0.0, "absorption_of_a_small_sphere_in_water_um2_per_um3": {"400 to 700 nm": 15, "700 to 1350 nm": 7.7}, "mean_interband_ε2_from_800_to_2500_nm": 18}, "structure": {"origin_choice": 2, "cell": {"a": 4.31, "c": 8.141}, "sites": [["Dy", "2c", 0.25, 0.25, 0.3498], ["Sc", "2a", 0.75, 0.25, 0], ["Sb", "2c", 0.25, 0.25, 0.7342]], "relaxed_in": "r²SCAN+rVV10", "starting_structure": "a calculated one from the Materials Project"}, "ground_state": {"method": "r²SCAN+rVV10", "program": "our DFT code", "energy_above_hull_meV_per_atom": 0, "magnetic_order_without_4f_moments": "ferromagnetic", "kind_of_order_is_decided_in_this_method": false}, "notes_on_the_results": {"notes": ["The free electrons' plasma energy is 2.97 eV (3.4 across c and 1.7 along c). The plasmon is given for light polarised across c, where the crystal conducts best. That polarisation's ε₁ first rises through zero at 0.83 eV, but with an ε₂ of 14 that is too damped to count as a plasmon. The lowest zero that is sharp, or has little loss, is the plasmon at 14.92 eV.", "Up to 8 eV, the mean ε₂ of the transitions between bands has local peaks of 12 at 3.1 eV and 10 at 5.9 eV. For light polarised across c, the ε₂ of the transitions between bands is already over 1 at 0.3 eV, the lowest energy that is looked at, so no onset is given. A clear window, in which it stays under 1 just above the plasmon, is looked for only where the plasmon lies under 5 eV.", "The absorption of a small sphere of it in water has no strong, clear peak between 0.5 and 5 eV, but rises to 44 μm² per μm³ by 5 eV. The sphere's plasmon needs ε₁ near −3.5 and a small ε₂.", "From 0.3 eV, the lowest energy that is looked at, to 0.82 eV, ε₁ is negative for one polarisation and positive for another, and that is the widest of several such stretches. But to count as hyperbolic it has to be larger in size than ε₂ in both, and no such range is 0.05 eV wide. Within that stretch it comes nearest at 0.48 eV, where ε is −28 + 28i across c and 26 + 30i along c.", "The remaining notes are on the crystal's structure and ground state.", "Learned potentials relaxed some other structures of this formula and put them higher, and DFT didn't calculate them, so one may still be lower.", "The magnetic order is undecided, since the lowest states are too close to rank with confidence. DFT often gives a metal weak moments, outside its 4f shells, that the real one lacks, so this one's may not be real."]}, "run_times": {"this_property": ["Our DFT code, r²SCAN+rVV10 single point with independent-particle optics (6 atoms, 576 k-points, 63 empty bands, spin-polarised): 26 min on 4 vCPUs (Intel Xeon)."]}}